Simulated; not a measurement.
{"formula": "SrCu3Ru4O12", "space_group": "Im-3", "property": "plasma frequency and Fermi velocity", "method": {"name": "r²SCAN", "program": "The DFT code and BoltzTraP2 26.3.1", "known_error": "In our tests on 28 metals, its plasma frequencies missed the measured ones by 13% in the median and were mostly too high, most of all in the magnets Fe and FeSn, at 1.7 and 2.6 times the measured."}, "notes": ["BoltzTraP2 interpolated the bands from 2807 irreducible k-points. The sums over the Fermi surface are at 300 K, without spin–orbit coupling. The plasma frequency is Drude's, unscreened. All electrons are taken to have one mean free path λ, which isn't calculated. Correlations that make electrons heavier are left out.", "These are the figures of the magnetic order that is given, and can change much with that order.", "The remaining notes are on the crystal's structure and ground state.", "Without a U, r²SCAN can turn an insulating oxide or halide with moments into a metal.", "r²SCAN can give a metal moments that are too large, or that the real one lacks, and can choose the wrong order."], "caution": "The crystal's structure or ground state is in some doubt; see the notes after the results.", "values": {"plasma_frequency_eV": 2.25, "rms_fermi_velocity_1e5_m_per_s": 2.48, "resistivity_times_mean_free_path_1e-16_ohm_m2": 26.3, "spin_polarisation_of_current_percent": -100}, "structure": {"cell": {"a": 7.443}, "sites": [["Sr", "2a", 0, 0, 0], ["Cu", "6b", 0, 0.5, 0.5], ["Ru", "8c", 0.25, 0.25, 0.25], ["O", "24g", 0, 0.1751, 0.3113]], "relaxed_in": "r²SCAN", "starting_structure": "a calculated one from the Materials Project"}, "ground_state": {"method": "r²SCAN", "program": "dft", "energy_above_hull_meV_per_atom": 0, "magnetic_order": "ferrimagnetic"}, "notes_on_the_results": {"notes": ["The mean plasma frequency is 0.00 eV for the majority spin and 2.25 eV for the minority spin, which add in squares. In these sums the two spins have 0.00 and 0.32 states per eV and atom. With one relaxation time, the current's spin polarisation is 100%, in favour of the minority spin.", "The remaining notes are on the crystal's structure and ground state.", "The ground state leaves out spin–orbit coupling, which is strong on Ru, and can change or remove the moments, and with them the order and any gap."]}, "run_times": {"this_property": ["r²SCAN single point with band energies, 19 runs (20 atoms, 8×8×8 k-mesh, spin-polarised): from 15 s (bands at 24 k-points) to 67 s (bands at 401 k-points) on 16 vCPUs (AMD EPYC), summing to 12 min.", "BoltzTraP2, band interpolation and Boltzmann transport, 6 runs (20 atoms): from 5 s (16 bands, 24 irreducible k-points) to 96 s (17 bands, 2,807 irreducible k-points) on 4 vCPUs (AMD EPYC), summing to 2.3 min.", "Together these used 3.3 vCPU-hours."]}}